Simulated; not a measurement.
{"formula": "HoHSe", "space_group": "P-6m2", "property": "electric field gradients and quadrupole couplings", "method": {"name": "r²SCAN", "program": "our DFT code", "known_error": "In our tests on 74 crystals, 83 quadrupole couplings of various elements lay typically 10% from the measured ones, and within 25% four times in five, though small ones can be far off."}, "notes": ["The gradients are for atoms at rest. Vzz is the tensor's principal value of largest size. A coupling is the size of eQVzz/h, for the isotope's tabulated quadrupole moment Q (Stone, IAEA, INDC(NDS)-0833, 2021).", "Our tests had no ²H.", "Any hyperfine field from the 4f moments of Ho is left out.", "The remaining notes are on the crystal's structure and ground state.", "Ho is calculated as trivalent, with its 4f electrons held in the core, so their moment and levels are left out. Its PAW file is pslibrary's, regenerated with an added f projector that was set by agreement with VASP.", "The gap in r²SCAN is usually too narrow, but the 4f levels that are left out, above all Pr's and Tb's, can really lie inside a wide gap, and make the real one narrower still."], "caution": "The crystal's structure or ground state is in some doubt; see the notes after the results.", "structure": {"cell": {"a": 3.803, "c": 3.885}, "sites": [["Ho", "1a", 0, 0, 0], ["H", "1c", "1/3", "2/3", 0], ["Se", "1f", "2/3", "1/3", 0.5]], "relaxed_in": "r²SCAN", "starting_structure": "a calculated one from the Materials Project"}, "values": {"sites": {"Ho": {"Vzz_1e21_V_per_m2": null}, "H": {"Vzz_1e21_V_per_m2": -0.5, "asymmetry": 0.0, "Vzz_axis": "along c", "isotope": "2H", "quadrupole_coupling_size_MHz": 0.035, "highest_NQR_line_MHz": 0.026}, "Se": {"Vzz_1e21_V_per_m2": 4.73, "asymmetry": 0.0}}}, "ground_state": {"method": "r²SCAN", "program": "our DFT code", "energy_above_hull_meV_per_atom": 0, "magnetic_order_without_4f_moments": "none"}, "notes_on_the_results": {"notes": ["In 10²¹ V/m², Vzz comes out as +6.51 (asymmetry 0.00) at Ho. That isn't given as a value, since the 4f electrons are frozen as a round shell, which leaves out their own gradient.", "The remaining notes are on the crystal's structure and ground state.", "Learned potentials relaxed some other structures of this formula and put them higher, and DFT didn't calculate them, so one may still be lower."]}, "run_times": {"this_property": ["Our DFT code, r²SCAN single point with electric field gradients (3 atoms, 10×10×10 k-mesh): 5 s on 4 vCPUs (AMD EPYC)."]}}